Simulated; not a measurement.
{"formula": "MnSn3", "space_group": "Cmce", "property": "surface energy and work function", "of": {"face": "(0 0 1)", "terminations": ["4 Sn, with Sn at 0.53 Å beneath it as cut", "Sn, with 2 Mn at 1.09 Å beneath it as cut"]}, "method": {"name": "r²SCAN on a slab", "program": "dft", "known_error": "In our r²SCAN tests on four faces of Fe and Ni, work functions were 0.25 to 1.0 eV too low, and Fe's mean surface energy matched measurement; other magnets' are untested."}, "notes": ["The slab was started in the crystal's magnetic order, and no other was tried at the face.", "The surface stress is rough: in our test on one face of a metal, it went from 0.8 to 1.9 N/m with the mesh and the thickness.", "The moments are sizes, for each element's outermost atoms, however deep those lie. Each is within a sphere whose radius is about 0.4 of its atom's shortest bond, so a change in that bond at the face changes the value by that alone.", "The cut breaks 16.8 Sn–Sn (3.22 to 3.42 Å) and 13.5 Mn–Sn (2.79 to 2.84 Å) bonds per nm², for the two new faces together.", "The slab's two sides differ, so its energy and stress are their means, and any pair of numbers is in the order of the terminations.", "The slab is bare and stoichiometric. A learned potential (PET-OMat) chose its cut and starting positions, from which r²SCAN relaxed it, with its middle held. A reconstruction may have been missed, and no other thickness was tried.", "The values leave out spin–orbit coupling.", "The remaining notes are on the crystal's structure and ground state.", "r²SCAN puts grey tin, the reference for Sn, about 0.1 eV per atom too far below white tin, the metal (against the real difference in Mehl et al., arXiv:2010.07168). So a metal's formation energy can be about 0.1 eV too high for each Sn atom, as our fit to measured intermetallics also finds, with a wide scatter. That changes its energy above the hull only where elemental Sn is a competing phase.", "r²SCAN can give a metal moments that are too large, or that the real one lacks, and can choose the wrong order."], "caution": "Some of these results are doubtful; see the notes after them.", "structure": {"cell": {"a": 18.506, "b": 6.426, "c": 6.488}, "sites": [["Mn", "8d", 0.082, 0, 0], ["Sn", "8f", 0, 0.1646, 0.3324], ["Sn", "16g", 0.1697, 0.256, 0.752]], "relaxed_in": "r²SCAN", "starting_structure": "a guess, made by putting other elements into another crystal's structure, and relaxing or resizing it with learned potentials", "slab": {"atoms": 32, "thickness_A": 13.0, "surface_cell": {"a": 6.43, "b": 9.79, "gamma": 109.1}}}, "values": {"mean_surface_energy_J_per_m2": 0.69, "work_function_eV": [4.21, 4.16], "mean_tensile_surface_stress_averaged_over_directions_N_per_m": -0.1, "outer_atoms_move_out_from_slab_middle_A": [{"Sn": {"least": -0.42, "greatest": 0.08}}, {"Sn": -0.26}], "moment_within_spheres_of_topmost_atoms_μB": [{"Mn": 3.81}, {"Mn": 3.92}], "their_moment_within_spheres_in_the_crystal_μB": [{"Mn": 3.65}, {"Mn": 3.65}]}, "ground_state": {"method": "r²SCAN", "program": "dft", "energy_above_hull_meV_per_atom": 73, "magnetic_order": "antiferromagnetic"}, "notes_on_the_results": {"notes": ["Another cut of this face gives 0.69 J/m², as the mean of its two sides.", "Another cut of this face, which the learned potential puts about as low or lower, wasn't calculated to the end or failed a check.", "The remaining notes are on the crystal's structure and ground state.", "Against the structure on which the magnetic orders were first compared, the lowest one's relaxation strains the crystal by up to 1.3% and shifts atoms by up to 0.08 Å."]}, "run_times": {"this_property": ["The learned potential PET-OMat, first guess at the structure, which DFT may not use (16 atoms): 11 s on 4 vCPUs (AMD EPYC).", "The learned potential PET-OMat, screening and relaxations of candidate slabs, 3 runs (at most 96 atoms): from 92 s (1 face) to 5.2 min (14 faces) on 16 vCPUs (AMD EPYC), summing to 8.3 min.", "r²SCAN relaxation in a fixed cell, 5 runs (spin-polarised, cell with vacuum): from 2.4 min (32 atoms, 24 k-points, 9 steps) to 16 min (64 atoms, 12 k-points, 8 steps) on 16 vCPUs, summing to 32 min.", "r²SCAN single point, 10 runs (spin-polarised): from 76 s (16 atoms, 594 k-points) to 8.7 min (64 atoms, 30 k-points, cell with vacuum) on 16 vCPUs, summing to 33 min.", "Together these used 20 vCPU-hours.", "These runs were for 5 cuts of its faces together."]}}